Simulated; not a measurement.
{"formula": "NaPb2IO6", "space_group": "Fm-3m", "property": "electric field gradients and quadrupole couplings", "method": {"name": "r²SCAN", "program": "dft", "known_error": "In our tests on 74 crystals, 83 quadrupole couplings of various elements lay typically 10% from the measured ones, and within 25% four times in five, though small ones can be far off."}, "notes": ["The gradients are for atoms at rest. Vzz is the tensor's principal value of largest size. A coupling is the size of eQVzz/h, for the isotope's tabulated quadrupole moment Q (Stone, IAEA, INDC(NDS)-0833, 2021).", "Spin–orbit coupling is left out, which can move the gradients at and beside Pb and I. In our tests it moved some heavy elements' by next to nothing, and Bi's in Bi₂Se₃ by over half.", "The remaining notes are on the crystal's structure and ground state.", "A real form can lie above another if it is made at high pressure or temperature. DFT can also misrank two forms, as r²SCAN puts rutile above anatase, and hcp Co above bcc.", "The gap in r²SCAN is typically 20 to 30% too narrow, by our tests.", "With spin–orbit coupling a gap in r²SCAN is usually too narrow, so it needn't be nearer the real one than the gap without."], "caution": "The crystal's structure or ground state is in some doubt; see the notes after the results.", "structure": {"cell": {"a": 8.165}, "sites": [["Na", "4a", 0, 0, 0], ["Pb", "8c", 0.25, 0.25, 0.25], ["I", "4b", 0.5, 0.5, 0.5], ["O", "24e", 0.2707, 0, 0]], "relaxed_in": "r²SCAN", "starting_structure": "a calculated one from the Materials Project"}, "values": {"sites": {"Na": {"Vzz_1e21_V_per_m2": 0.0}, "Pb": {"Vzz_1e21_V_per_m2": 0.0}, "I": {"Vzz_1e21_V_per_m2": 0.0}, "O": {"Vzz_1e21_V_per_m2": 11.8, "asymmetry": 0.0, "Vzz_axis": "along ⟨100⟩ (towards a neighbouring I)", "isotope": "17O", "quadrupole_coupling_size_MHz": 7.28, "highest_NQR_line_MHz": 2.19}}}, "ground_state": {"method": "r²SCAN", "program": "dft", "energy_above_hull_meV_per_atom": 31, "magnetic_order": "none"}, "notes_on_the_results": {"notes": ["Among the atoms of O, Vzz lies along 3 different directions.", "By Löwdin's projections, O's p orbital along the axis of Vzz holds 1.48 electrons, and the two across it 1.79 each on average. These counts move charge from anions to cations, so they compare only between sites with like neighbours, and to about 0.03 electron. In our tests such counts followed large changes of a gradient, but not always those of about 10%.", "The remaining notes are on the crystal's structure and ground state.", "The crystal lies 31 meV per atom above another structure of this formula, one from the Materials Project in space group P2_1/c."]}, "run_times": {"this_property": ["r²SCAN single point with electric field gradients (10 atoms, 7×7×7 k-mesh): 5 s on 4 vCPUs (AMD EPYC).", "r²SCAN single point (10 atoms, 7×7×7 k-mesh): 6 s on 4 vCPUs (AMD EPYC).", "Together these used 44 vCPU-seconds."]}}